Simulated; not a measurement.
{"formula": "Rb3Ta3O6(BO3)2", "space_group": "P-62m", "property": "refractive index and optical absorption", "method": {"name": "r²SCAN by independent particles, moved to HSE06's gap, without excitons, local fields, phonons or spin–orbit coupling", "program": "dft", "known_error": "In our tests on 54 crystals with direct gaps over 1.2 eV, it missed the refractive index measured below the gap by 3% on average, while Abbe numbers were about a quarter too high, and absorption near the edge was often only half the measured."}, "notes": ["The onsets share the error of HSE06's gap. In our tests on 35 oxides of early transition metals to which it gave over 4 eV, HSE06's gap was always wider than the measured one, mostly an edge of absorption, by 1.0 eV on average.", "The remaining notes are on the crystal's structure and ground state.", "In a wide-gap oxide of Ti, V, Nb, Ta, Mo or W, the gap in r²SCAN is typically 0 to 15% below the measured edge of absorption, by our tests."], "values": {"refractive_index_at_long_wavelengths": 1.94, "electronic_permittivity": 3.75, "refractive_index_at_589_nm": 1.98, "refractive_index_at_589_nm_by_polarisation": {"across c": 1.97, "along c": 2.0}, "birefringence_at_long_wavelengths": 0.027, "birefringence_at_589_nm": 0.033, "abbe_number": 30, "onset_of_direct_absorption_at_1_per_μm_eV": 4.95, "onset_above_band_gap_eV": 0.8, "onset_of_direct_absorption_at_10_per_μm_eV": 5.34, "direct_absorption_at_589_nm_per_μm": 0, "efficiency_of_an_ideal_solar_cell_0.5_μm_thick_by_direct_absorption_percent": 0.0}, "structure": {"cell": {"a": 8.865, "c": 3.931}, "sites": [["Rb", "3f", 0.4049, 0, 0], ["Ta", "3g", 0.755, 0, 0.5], ["B", "2d", "1/3", "2/3", 0.5], ["O", "3f", 0.7384, 0, 0], ["O", "3g", 0.1752, 0, 0.5], ["O", "6k", 0.1925, 0.6917, 0.5]], "relaxed_in": "r²SCAN", "starting_structure": "a calculated one from the Open Quantum Materials Database"}, "ground_state": {"method": "r²SCAN", "program": "dft", "energy_above_hull_meV_per_atom": 0, "magnetic_order": "none"}, "notes_on_the_results": {"notes": ["Every transition is moved up by 1.06 eV, which makes the least direct gap 4.37 eV, as in HSE06. The band gap in HSE06 is 4.16 eV, and without phonons nothing is absorbed between the two.", "The transition across r²SCAN's least direct gap, at Γ, is weak: its Kane energy 2|p|²/m is 0.19 eV, as a mean over polarisations (0.00 across c and 0.57 along c). The first transition at that point whose mean Kane energy is 1 eV or more lies 0.56 eV higher.", "Direct absorption that is under 1 per μm, but can still matter in a thick piece, begins at the least direct gap of 4.37 eV.", "Some polarisation reaches 1 per μm at 4.81 eV, and at 4.97 eV all of them do, a spread of 0.15 eV. By axis, it is first reached at 4.97 eV across c and 4.81 eV along c.", "Up to 11 eV, the mean ε₂, smoothed by 0.1 eV, has peaks of 6.2 at 6.1 eV and 6.8 at 7.2 eV."]}, "run_times": {"this_property": ["HSE06 single point with band energies (20 atoms, 45 k-points, bands at 4 k-points): 24 s on 16 vCPUs (AMD EPYC).", "r²SCAN single point with independent-particle optics (20 atoms, 112 k-points, 146 bands, k·p interpolation between the k-points): 68 s on 4 vCPUs (AMD EPYC).", "r²SCAN single point with independent-particle optics (20 atoms, 112 k-points, 1 k-point for the optics, 47 empty bands): 23 s on 4 vCPUs (AMD EPYC).", "Together these used 12 vCPU-minutes."]}}